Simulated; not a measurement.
{"formula": "Ba2CuFe2F14", "space_group": "C2/c", "property": "band gap", "method": {"name": "HSE06, without phonons or spin–orbit coupling", "program": "dft", "known_error": "In our tests on 44 magnetic insulators of 3d metals, HSE06 missed the measured gap, mostly an edge of absorption, by 0.7 eV on average, and was usually too wide."}, "notes": ["The least direct gap is taken within one spin.", "HSE06's band edges were sought on its k-mesh, at points where the ground state's bands lie at or near their edges, and where its own levels pointed to a narrower gap. So a place that symmetry doesn't fix is usually taken from those bands, and is only rough.", "HSE06 can hold up moments and open a false gap in a compound that is really a metal, as many with one d electron or a mixed valence are.", "Coordinates of k are in the reciprocal axes of the conventional cell.", "The remaining notes are on the crystal's structure and ground state.", "r²SCAN+U can choose the wrong magnetic order, or give one to a crystal that really has none."], "caution": "The crystal's structure or ground state is in some doubt; see the notes after the results.", "structure": {"cell": {"a": 13.963, "b": 5.136, "c": 15.175, "beta": 93.84}, "sites": [["Ba", "8f", 0.181, 0.4916, 0.1245], ["Cu", "4a", 0, 0, 0], ["Fe", "8f", 0.1176, 0.5062, 0.3749], ["F", "8f", 0.0052, 0.4662, 0.667], ["F", "8f", 0.0771, 0.0396, 0.1037], ["F", "8f", 0.0693, 0.3105, 0.4795], ["F", "8f", 0.1, 0.1906, 0.9443], ["F", "8f", 0.1446, 0.2126, 0.315], ["F", "8f", 0.1814, 0.2998, 0.7884], ["F", "8f", 0.2352, 0.5182, 0.9414]], "relaxed_in": "r²SCAN+U (U = 2.5 eV on Fe)", "starting_structure": "a calculated one from the Alexandria database"}, "values": {"band_gap_eV": 0.13, "gap_type": "indirect, but nearly direct", "valence_top_at": "near k = (0.18, 0.3, 0.01)", "conduction_bottom_at": "zone-boundary point k = (0.5, 0.5, −0.5)", "least_direct_gap_eV": 0.14, "least_direct_gap_at": "near k = (0.35, 0.4, −0.13)", "sizes_of_the_largest_moments_within_atomic_spheres_μB": {"Fe": 3.66, "Cu": 1.24, "F": 0.14}}, "ground_state": {"method": "r²SCAN+U", "program": "dft", "energy_above_hull_meV_per_atom": 45, "band_gap_eV": 0.06, "magnetic_order": "ferrimagnetic", "kind_of_order_is_decided_in_this_method": false}, "notes_on_the_results": {"notes": ["Both edges belong to the majority spin.", "The remaining notes are on the crystal's structure and ground state.", "The magnetic order is undecided, since the lowest states are too close to rank with confidence."]}, "run_times": {"this_property": ["HSE06 single point with band energies, 4 runs (38 atoms, 15 k-points, spin-polarised): from 1.7 min to 3.5 min (both of those: bands at 7 k-points) on 32 vCPUs (Intel Xeon), summing to 9.4 min.", "PBEsol+U single point, 6 runs (38 atoms, 9 k-points, spin-polarised): 32 to 49 s each on 4 vCPUs (Intel Xeon), summing to 4.2 min.", "PBEsol+U search for the lowest filling of the orbitals (38 atoms, 9 k-points, spin-polarised, light settings): 8.1 min on 4 vCPUs (Intel Xeon).", "Together these used 5.9 vCPU-hours."]}}